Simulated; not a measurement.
{"formula": "Pd8GaTe2", "space_group": "Immm", "property": "optical response and colour of a metal", "method": {"name": "r²SCAN", "program": "dft", "known_error": "In our tests on 21 metals, its reflectance near 633 nm missed the measured one by 4 percentage points in the median, but by 19 to 28 in copper, TiN and AuAl₂, and in an earlier test by 38 in VN."}, "notes": ["The spectrum is that of independent particles, without local fields or spin–orbit coupling. The free electrons' damping isn't calculated, but taken as 0.1 eV. The transitions between bands are smeared by 0.1 eV, and their lifetimes, which would smooth peaks and dips, are left out.", "A reflectance is a flat surface's at normal incidence, and the colour is that of its mirror reflection in daylight. They and ε are means over polarisations. The film is free-standing and has that mean ε, and the sunlight is AM1.5G. The sphere is far smaller than the wavelength, and a value for a range is a mean over photon energy.", "The lowest plasmon is taken as the first energy at which ε₁ rises through zero with an ε₂ under 2, or under 5 if that zero is sharp."], "structure": {"cell": {"a": 4, "b": 7.634, "c": 12.135}, "sites": [["Pd", "4g", 0, 0.3013, 0], ["Pd", "4i", 0, 0, 0.1268], ["Pd", "8l", 0, 0.244, 0.3349], ["Ga", "2b", 0, 0.5, 0.5], ["Te", "4j", 0.5, 0, 0.3221]], "relaxed_in": "r²SCAN", "starting_structure": "a calculated one from the Alexandria database"}, "values": {"unscreened_plasma_energy_of_free_electrons_eV": 3.15, "least_unscreened_plasma_energy_over_polarisations_eV": 2.74, "polarisation_of_plasmon_and_onset": "along b", "lowest_plasmon_eV": null, "interband_onset_eV": null, "reflectance_percent": {"450 nm": 49, "550 nm": 59, "633 nm": 59, "650 nm": 59}, "permittivity_at_633_nm": {"ε1": -4.3, "ε2": 22}, "interband_ε2": {"0.5 eV": 80, "0.75 eV": 42, "1 eV": 35, "1.25 eV": 30, "1.5 eV": 24, "2 eV": 22, "3 eV": 11, "5 eV": 6.1}, "plasmonic_quality_−ε1/ε2_at_633_nm": 0.19, "colour_CIELAB": {"L*": 81, "a*": -1, "b*": 8, "C*": 8}, "sunlight_absorbed_by_an_opaque_piece_percent": 41, "daylight_through_a_10_nm_film_percent": 25, "width_of_hyperbolic_range_eV": 0.0, "absorption_of_a_small_sphere_in_water_um2_per_um3": {"400 to 700 nm": 19, "700 to 1350 nm": 5.1}, "mean_interband_ε2_from_800_to_2500_nm": 38}, "ground_state": {"method": "r²SCAN", "program": "dft", "energy_above_hull_meV_per_atom": 49, "magnetic_order": "none"}, "notes_on_the_results": {"notes": ["The free electrons' plasma energy is 3.15 eV (2.8 along a, 3.8 along b and 2.7 along c). The plasmon is given for light polarised along b, where the crystal conducts best. That polarisation's ε₁ first rises through zero at 1.72 eV, but with an ε₂ of 22 that is too damped to count as a plasmon. That polarisation has no plasmon up to 24 eV.", "For light polarised along b, the ε₂ of the transitions between bands is already over 1 at 0.3 eV, the lowest energy that is looked at, so no onset is given.", "At 633 nm, depending on the polarisation, it reflects 56% along a, 57% along b and 64% along c, a contrast of 7 points by the unrounded values.", "The absorption of a small sphere of it in water has no strong, clear peak between 0.5 and 5 eV, but rises to 69 μm² per μm³ by 5 eV. The sphere's plasmon needs ε₁ near −3.5 and a small ε₂.", "From 4.91 eV to 5.81 eV, ε₁ is negative for one polarisation and positive for another, and that is the widest of several such stretches. But to count as hyperbolic it has to be larger in size than ε₂ in both, and no such range is 0.05 eV wide. Within that stretch it comes nearest at 5.49 eV, where ε is 0.60 + 5.5i along a, −0.56 + 5.0i along b and 0.27 + 6.2i along c.", "The remaining notes are on the crystal's structure and ground state.", "Another structure of this formula, one from Alexandria in space group C2/m, lies 28 meV per atom below the crystal."]}, "run_times": {"this_property": ["r²SCAN single point with independent-particle optics (11 atoms, 324 k-points, 162-point k-mesh for the optics, 191 bands, k·p interpolation between the k-points): 3.0 min on 4 vCPUs (Intel Xeon)."]}}